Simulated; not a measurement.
{"formula": "CaZnAl", "space_group": "Pnma", "property": "orbital make-up of the electronic states", "method": {"name": "r²SCAN, with Löwdin's projections of the states", "program": "our DFT code", "known_error": "In our tests on 61 crystals, our DFT code and VASP agreed within 0.05 eV on a centre and 1 point on a share nine times in ten, but another choice of orbitals often changes a share by 10 to 60% of itself, and typically moves a centre by 0.1 eV, or by 0.3 for an early metal's d and 0.7 for a metal's p."}, "notes": ["Our DFT code projects the states on free atoms' orbitals, made orthogonal by Löwdin's method, and our own script averages over energy, so counts and shares are approximate.", "A shell's centre is the mean energy of the middle 80% of its filled states, over all its element's atoms, and its marks are the means around their 10% and 90% points. Its count includes its share of the bonds, so a formally empty shell has one too.", "In our tests against measurement (in arXiv:1505.05245 and arXiv:2007.11150), r²SCAN put the d states of Zn and Cd 1.6 to 3.2 eV too high.", "Energies are from the Fermi level, and states are counted down to −17 eV. A shell may have gaps between its marks, so its centre is a mean and needn't be a level. Weight in a distant band can pull a mark far out, and the centre too.", "Densities of states are of both spins, and are converged to about 5%, except beside narrow peaks and in dips. Those at the Fermi level are averaged over about 0.1 eV, so beside a steep edge they take in its tail.", "The rest of the states lies in shells that aren't named, such as most elements' outer s, or in no orbital, as between the atoms. Most metals' empty p shells aren't projected on, so their neighbours' counts and shares take in part of that weight.", "The empty d shell of Ca is projected on for the shares, and not for the counts.", "The d shell of Ca is wide enough to take in part of the neighbours' states, so its weight at the Fermi level can be too high."], "structure": {"cell": {"a": 7.325, "b": 4.465, "c": 7.857}, "sites": [["Ca", "4c", 0.0037, 0.25, 0.1977], ["Zn", "4c", 0.3007, 0.25, 0.9048], ["Al", "4c", 0.1766, 0.25, 0.5773]], "relaxed_in": "r²SCAN", "starting_structure": "a calculated one from the Alexandria database"}, "values": {"filled_shells": {"Zn 3d": {"electrons_per_atom": 10.0, "centre_eV": -7.36, "lower_mark_eV": -7.5, "upper_mark_eV": -7.3}, "Al 3p": {"electrons_per_atom": 3.3, "centre_eV": -2.01, "lower_mark_eV": -5.6, "upper_mark_eV": -0.4}}, "states_at_the_fermi_level_per_eV_per_atom": 0.45, "mean_states_per_eV_per_atom_in_ranges_from_the_fermi_level": {"−1.5 to 0 eV": 0.5, "−0.3 to 0 eV": 0.45, "0 to 0.3 eV": 0.38, "0 to 1.5 eV": 0.43}, "shares_at_the_fermi_level_percent": {"Al 3p": 45, "Ca 3d": 35, "Zn 3d": 1, "the rest": 20}, "states_at_the_fermi_level_per_eV_per_atom_of_its_element": {"Ca 3d": 0.47, "Zn 3d": 0.011, "Al 3p": 0.61}}, "ground_state": {"method": "r²SCAN", "program": "our DFT code", "energy_above_hull_meV_per_atom": 1, "magnetic_order": "none"}, "notes_on_the_results": {"notes": ["Within 1.5 eV of the Fermi level the density of states, per eV and atom and averaged over about 0.1 eV, is highest (0.67) at +1.25 eV. Within 1.5 eV of the Fermi level it is lowest (0.27) at +0.70 eV."]}, "run_times": {"this_property": ["Our DFT code, r²SCAN single point with density of states, 2 runs (12 atoms, 200 k-points, 1,215-point k-mesh for the density of states): 17 to 21 s each on 16 vCPUs (AMD EPYC).", "Of these, the runs added for the analysis of the shells (methods run: r²SCAN) used 5.6 vCPU-minutes.", "Of these, the runs added for the analysis of the Fermi level (methods run: r²SCAN) used 4.5 vCPU-minutes.", "A calculation may also rest on runs that weren't added for it."]}}